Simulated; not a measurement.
{"formula": "NiPdAu2O4", "space_group": "C2/m", "property": "magnetic ground state among collinear orders", "method": {"name": "r²SCAN+U (U = 2.4 eV on Ni)", "program": "dft", "known_error": "On oxides and halides with a U in our tests, it told rightly whether a magnet has a net moment or is an antiferromagnet in 158 of 184, missed measured ordered moments by 0.3 μB on average, and gave an order to 10 of 11 that really have none. Its competing phases and elements may have used one too. Put on one zero, their energies agreed within 0.13 meV per atom in nine of ten, but about one magnetic run in fifty ended in another state."}, "notes": ["The moments are spins alone, and a site's is that within a sphere whose radius is about 0.4 of its atom's shortest bond.", "A label such as O1 counts that element's sites, in the structure's order.", "The values with spin–orbit coupling rest on a further run, with no atom moved and the spins started along c. All the others leave it out."], "caution": "Some of these results are doubtful; see the notes after them.", "values": {"magnetic_order": "antiferromagnetic", "kind_of_order_is_decided_in_this_method": true, "net_moment_μB_per_formula_unit": 0.0, "site_moments_μB": {"Ni": [1.67, -1.67], "O1": [0.04, -0.04]}, "with_spin_orbit": {"sizes_of_spin_moments_μB": {"Ni": 1.67}}, "without_it_on_the_same_k_points": {"sizes_of_spin_moments_μB": {"Ni": 1.67}}, "list_of_orders": [{"order": "the ground state's order (spins opposed in all of the Ni–Ni pairs at 3.07 Å, all at 5.33 Å and half at 6.34 Å)", "energy_meV_per_magnetic_atom": -6.1}, {"order": "spins opposed in half of the Ni–Ni pairs at 3.07 Å, all at 5.33 Å and 1/4 at 6.34 Å", "energy_meV_per_magnetic_atom": -5.7}, {"order": "spins opposed in all of the Ni–Ni pairs at 3.07 Å, none at 5.33 Å and half at 6.34 Å", "energy_meV_per_magnetic_atom": -4.7}, {"order": "spins opposed in none of the Ni–Ni pairs at 3.07 Å, all at 5.33 Å and none at 6.34 Å", "energy_meV_per_magnetic_atom": -3.6}, {"order": "parallel spins", "energy_meV_per_magnetic_atom": 0}]}, "structure": {"cell": {"a": 12.306, "b": 3.073, "c": 5.329, "beta": 98.01}, "sites": [["Ni", "2a", 0, 0, 0], ["Pd", "2d", 0, 0.5, 0.5], ["Au", "4i", 0.252, 0, 0.7456], ["O", "4i", 0.0844, 0, 0.688], ["O", "4i", 0.4181, 0, 0.8035]], "relaxed_in": "r²SCAN+U (U = 2.4 eV on Ni)", "starting_structure": "a calculated one, made by putting other elements into a structure from the Materials Project or the Crystallography Open Database and relaxing it with the learned potential PET-OMat"}, "ground_state": {"method": "r²SCAN+U", "program": "dft", "energy_above_hull_meV_per_atom": 0}, "notes_on_the_results": {"notes": ["By their coarse meshes of k-points, the list's energies can be several meV off.", "Spins are opposed in all of the Ni–Ni pairs at 3.07 Å. The spins form alternating (1 1 −1) layers, 2.6 Å apart.", "This is the lowest state found from 13 collinear starts. The list's distances and energies, per Ni, are from rougher runs with fewer k-points, on the structure relaxed from parallel spins. With the full k-points, and relaxed only where that promised a gain, this state lies 6.1 meV per Ni below parallel spins. Relaxing this order promised next to no gain, so its structure is the one to which the parallel start relaxed. The list leaves out further states, from −2.3 up.", "The electrons with a U may settle in several states, and this is the lowest that a search found in this cell.", "The crystal comes out as a metal with its U, which suits insulators: a U favours moments, and an order of charges or orbitals that would open a gap can be missed."]}}